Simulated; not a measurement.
{"formula": "Au6ZnBi", "space_group": "P4/mmm", "property": "Mössbauer parameters", "of": {"nucleus": "197Au"}, "method": {"name": "r²SCAN", "program": "dft", "known_error": "Those of linear gold(I) were 11 to 38% too small, and those of square-planar gold(III) up to 1.9 mm/s off, most of all where the measured one is near zero."}, "notes": ["Spin–orbit coupling is left out, which can move the gradients at and beside Au and Bi. In our tests it moved some heavy elements' by next to nothing, and Bi's in Bi₂Se₃ by over half."], "caution": "Some of these results are doubtful; see the notes after them.", "structure": {"cell": {"a": 4.161, "c": 8.619}, "sites": [["Au", "1a", 0, 0, 0], ["Au", "1b", 0, 0, 0.5], ["Au", "4i", 0, 0.5, 0.2245], ["Zn", "1c", 0.5, 0.5, 0], ["Bi", "1d", 0.5, 0.5, 0.5]], "relaxed_in": "r²SCAN", "starting_structure": "a calculated one from the Alexandria database"}, "values": {"sites": {"Au1": {"isomer_shift_mm_per_s": null, "quadrupole_splitting_mm_per_s": -1.12, "Vzz_1e21_V_per_m2": -10.6, "asymmetry": 0, "Vzz_axis": "along c"}, "Au2": {"isomer_shift_mm_per_s": null, "quadrupole_splitting_mm_per_s": -0.32, "Vzz_1e21_V_per_m2": -3.04, "asymmetry": 0, "Vzz_axis": "along c"}, "Au3": {"isomer_shift_mm_per_s": null, "quadrupole_splitting_mm_per_s": -1.0, "Vzz_1e21_V_per_m2": -9.28, "asymmetry": 0.29, "Vzz_axis": "at right angles to c"}}}, "ground_state": {"method": "r²SCAN", "program": "dft", "energy_above_hull_meV_per_atom": 95, "magnetic_order": "none"}, "notes_on_the_results": {"notes": ["The parameters are for atoms at rest. Velocities are for the γ ray of 77.3 keV. The splitting has the sign of eQVzz, for the ground level's tabulated quadrupole moment Q of +547 mb (Stone, IAEA, INDC(NDS)-0833, 2021). A site's number counts its element's sites in the structure's order.", "At Au1 the isomer shift comes out as −0.01 mm/s.", "At Au2 the isomer shift comes out as +0.90 mm/s.", "At Au2, a coarser mesh of k-points changes the quadrupole splitting by 0.03 mm/s.", "At Au3 the isomer shift comes out as +0.18 mm/s.", "By Löwdin's projections in the DFT code, Au1's d orbitals hold 9.78 electrons, and dxy + dx²−y² − (dxz + dyz)/2 − dz² is +0.01, with z along the axis of Vzz; Au2's d orbitals hold 9.74 electrons, and dxy + dx²−y² − (dxz + dyz)/2 − dz² is −0.05, with z along the axis of Vzz; Au3's d orbitals hold 9.78 electrons, and dxy + dx²−y² − (dxz + dyz)/2 − dz² is −0.01, with z along the axis of Vzz. These counts move charge from anions to cations, so they compare only between sites with like neighbours, and to about 0.03 electron. A positive imbalance makes Vzz more positive, but uneven p orbitals, which aren't counted, often outweigh it.", "The isomer shift is against a source in Pt, from the density at the nucleus by a straight line that is fitted to the measured shifts of 12 sites. It misses those by nearly a fifth of their range, so the shift isn't given as a value."]}, "run_times": {"this_property": ["r²SCAN single point with electric field gradients (8 atoms, 2,700 k-points): 2.1 min on 4 vCPUs (Intel Xeon).", "r²SCAN single point with electric field gradients on a coarser k-mesh as a check (8 atoms, 1,210 k-points): 32 s on 4 vCPUs (Intel Xeon).", "r²SCAN single point (8 atoms, 576 k-points): 17 s on 4 vCPUs (AMD EPYC).", "Together these used 12 vCPU-minutes."]}}